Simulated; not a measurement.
{"formula": "Rb3ICl2", "space_group": "P-3m1", "property": "band gap", "method": {"name": "HSE06, without phonons or spin–orbit coupling, but for the values that name the coupling", "program": "dft"}, "notes": ["The change that spin–orbit coupling makes to the gap is from HSE06 made self-consistent with it."], "structure": {"cell": {"a": 4.799, "c": 11.776}, "sites": [["Rb", "1a", 0, 0, 0], ["Rb", "2d", "1/3", "2/3", 0.3059], ["I", "1b", 0, 0, 0.5], ["Cl", "2d", "1/3", "2/3", 0.8473]], "relaxed_in": "r²SCAN+rVV10", "starting_structure": "a calculated one from the Open Quantum Materials Database"}, "values": {"band_gap_eV": 4.79, "gap_type": "direct", "valence_top_at": "Γ", "conduction_bottom_at": "Γ", "least_direct_gap_eV": 4.79, "band_gap_with_spin_orbit_eV": 4.46, "least_direct_gap_with_spin_orbit_eV": 4.46}, "ground_state": {"method": "r²SCAN+rVV10", "program": "dft", "energy_above_hull_meV_per_atom": 15, "band_gap_eV": 4.2, "band_gap_with_spin_orbit_eV": 3.89, "magnetic_order": "none"}, "notes_on_the_results": {"on_the_method": {"known_error": "In our tests on ten ionic halides to which it gave 4 to 6 eV, HSE06 was 1.1 to 2.6 eV narrower than the measured band gap."}}, "run_times": {"this_property": ["HSE06 single point with band energies (6 atoms, 36 k-points, bands at 2 k-points): 10 s on 16 vCPUs (Intel Xeon).", "HSE06 single point (6 atoms, 36 k-points): 6 s on 16 vCPUs (Intel Xeon).", "HSE06+SOC single point (6 atoms, 36 k-points): 44 s on 16 vCPUs (Intel Xeon).", "Together these used 16 vCPU-minutes."]}}